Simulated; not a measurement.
{"formula": "Ba3Fe2WO9", "space_group": "P6_3mc", "property": "surface energy and band edges", "of": {"face": "(1 0 -1 2)", "terminations": ["2 O, with Ba (out of BaO) at 0.50 Å, Ba2O3 (out of Ba3O3) at 0.69 Å, W at 1.24 Å and BaO at 2.01 Å beneath it as cut", "2 O, with Ba (out of Ba3O3) at 0.70 Å, O (out of BaO) at 0.89 Å, Fe at 1.21 Å and O at 2.06 Å beneath it as cut"]}, "method": {"name": "r²SCAN+U (U = 2.5 eV on Fe and 3 eV on W) on a slab", "program": "dft"}, "notes": ["The cut isn't flat, but goes round some atoms.", "The cut breaks 27.9 Ba–O (2.85 to 3.09 Å) and 6.0 Fe–O (1.91 to 2.18 Å) bonds per nm², for the two new faces together.", "The slab's two sides differ, so its energy and stress are their means, and any pair of numbers is in the order of the terminations.", "With a U, the d or f electrons at a face may have several states, and no other was sought.", "The slab is bare and stoichiometric. A learned potential (PET-OMat) chose its cut.", "The values leave out spin–orbit coupling.", "The remaining notes are on the crystal's structure and ground state.", "In our tests on oxides, the gap in r²SCAN with a U missed measured ones by 0.5 eV on average, and was about as often too wide as too narrow.", "r²SCAN+U can choose the wrong magnetic order, or give one to a crystal that really has none."], "caution": "Some of these results are doubtful; see the notes after them.", "values": {"mean_surface_energy_J_per_m2": null, "ionisation_energy_eV": null, "electron_affinity_eV": null}, "structure": {"cell": {"a": 5.778, "c": 14.167}, "sites": [["Ba", "2a", 0, 0, 0], ["Ba", "2b", "1/3", "2/3", 0.147], ["Ba", "2b", "1/3", "2/3", 0.8361], ["Fe", "2a", 0, 0, 0.2389], ["Fe", "2b", "1/3", "2/3", 0.6036], ["W", "2b", "1/3", "2/3", 0.4048], ["O", "6c", 0.1652, 0.8348, 0.6677], ["O", "6c", 0.1724, 0.8276, 0.3333], ["O", "6c", 0.484, 0.516, 0.4922]], "relaxed_in": "r²SCAN+U (U = 2.5 eV on Fe and 3 eV on W)", "starting_structure": "a calculated one from the Materials Project", "slab": {"atoms": 150, "thickness_A": 20.4, "surface_cell": {"a": 5.78, "b": 17.34, "gamma": 90.0}}}, "ground_state": {"method": "r²SCAN+U", "program": "dft", "energy_above_hull_meV_per_atom": 0, "magnetic_order": "antiferromagnetic"}, "notes_on_the_results": {"notes": ["As cut, the slab has an electric field inside, from a polar cut or from charge that passes between its sides, and it wasn't relaxed. Another termination of this face needn't have one. Such a field tilts a slab's levels, and makes its energy depend on its thickness. So its figures are unreliable, and none is given as a value."], "on_the_method": {"known_error": "None applies, since it gives no value."}}, "run_times": {"this_property": ["The learned potential PET-OMat, first guess at the structure, which DFT may not use (30 atoms): 8 s on 4 vCPUs (Intel Xeon).", "The learned potential PET-OMat, screening and relaxations of candidate slabs, 5 runs: from 1.7 min (at most 96 atoms, 1 face) to 11 min (at most 200 atoms, 9 faces) on 16 vCPUs, summing to 21 min.", "r²SCAN+U relaxation in a fixed cell (90 atoms, 6 k-points, spin-polarised, cell with vacuum, 7 steps): 10 s on one H100 GPU.", "r²SCAN+U relaxation in a fixed cell (90 atoms, 9 k-points, spin-polarised, cell with vacuum, 9 steps): 8.3 min on 16 vCPUs (AMD EPYC).", "r²SCAN+U single point, 2 runs (90 atoms, spin-polarised, cell with vacuum): 2.2 min (8 k-points) and 3.2 min (10 k-points) on 16 vCPUs (Intel Xeon).", "r²SCAN+U single point, 3 runs (30 atoms, spin-polarised): from 1.9 min (40 k-points) to 4.2 min (80 k-points) on 4 vCPUs (Intel Xeon 6975P-C), summing to 8.4 min.", "r²SCAN+U relaxation in a fixed cell, 4 runs (spin-polarised, cell with vacuum): from 2.6 min (90 atoms, 3 k-points, 7 steps) to 17 min (150 atoms, 8 k-points, 8 steps) on 16 vCPUs, summing to 31 min.", "r²SCAN+U single point, 21 runs (spin-polarised): from 37 s (60 atoms, 16 k-points) to 19 min (150 atoms, 8 k-points, cell with vacuum) on 16 vCPUs, summing to 1.8 h.", "r²SCAN+U single point (30 atoms, 32 k-points, spin-polarised): 32 s on 4 vCPUs (Intel Xeon).", "r²SCAN+U single point, 5 runs (spin-polarised, cell with vacuum): from 18 min to 39 min (both of those: 150 atoms, 40 k-points) on 32 vCPUs, summing to 2.3 h.", "r²SCAN+U single point with band energies, 3 runs (bands at 18 k-points, spin-polarised, cell with vacuum): from 7.4 min (120 atoms, 8 k-points) to 15 min (150 atoms, 10 k-points) on 16 vCPUs (AMD EPYC), summing to 35 min.", "r²SCAN+U single point with band energies (30 atoms, 32 k-points, bands at 1 k-point, spin-polarised): 33 s on 4 vCPUs (Intel Xeon).", "HSE06 single point, 4 runs (spin-polarised): from 82 s (30 atoms, 32 k-points) to 22 min (90 atoms, 9 k-points, cell with vacuum) on 16 vCPUs (AMD EPYC), summing to 37 min.", "Together these used 140 vCPU-hours and 10 s of an H100.", "These runs were for 7 cuts of its faces together."]}}